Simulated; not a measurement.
{"formula": "CuNbO3", "space_group": "P2_1/c", "property": "Seebeck coefficient against doping and temperature", "of": {"carriers": "holes"}, "method": {"name": "Boltzmann equation at a constant relaxation time, on HSE06's bands with spin–orbit coupling, as our own script fitted them to its levels and r²SCAN's", "program": "The DFT code and BoltzTraP2 26.3.1", "known_error": "In our tests on 16 doped crystals with gaps under 1 eV in r²SCAN, it missed 66 measured coefficients by 20 μV/K in the median, and nine in ten by under 70."}, "notes": ["BoltzTraP2 interpolated the bands from 275 k-points that symmetry leaves distinct, and misses further points near the edges by about 1 meV.", "Each mass is that of one parabolic band with as many holes and the same conductivity or Seebeck coefficient.", "The values without an axis are for grains of all orientations side by side. In so low a symmetry the axes are the conductivity's principal ones, which are found anew at each doping and temperature.", "While one sign of carrier conducts, the coefficient depends on how the relaxation time changes with energy, and not on its length. The second set of values has scattering in proportion to the density of states, which in doped crystals missed measurements by more, nearly always falling short, and sometimes had the wrong sign.", "Doping only moves the Fermi level in the static crystal's bands, which is crude at 10²¹ per cm³. Phonon drag and polarons are left out, and whether the crystal can be so doped or so heated isn't calculated.", "The remaining notes are on the crystal's structure and ground state.", "A real form can lie above another if it is made at high pressure or temperature. DFT can also misrank two forms, as r²SCAN puts rutile above anatase, and hcp Co above bcc.", "r²SCAN binds monovalent Cu in oxides too weakly against divalent Cu and the metal, by about 0.1 eV for each Cu atom in our test against measurement. So it makes Cu₂O unstable against CuO and Cu, though the real one is stable.", "r²SCAN puts Cu's and Ag's filled d levels too high, so such a compound's gap is typically 0.8 to 1.5 eV too narrow, and can close."], "caution": "Some of these results are doubtful; see the notes after them.", "structure": {"cell": {"a": 5.65, "b": 5.115, "c": 7.685, "beta": 95.34}, "sites": [["Cu", "4e", 0.2401, 0.2302, 0.0026], ["Nb", "4e", 0.2584, 0.7321, 0.2815], ["O", "4e", 0.0527, 0.0646, 0.8079], ["O", "4e", 0.2469, 0.6215, 0.0056], ["O", "4e", 0.437, 0.0549, 0.1917]], "relaxed_in": "r²SCAN", "starting_structure": "a calculated one from the Open Quantum Materials Database"}, "values": {"net_doping_per_cm3": [1e+18, 1e+19, 1e+20, 1e+21], "seebeck_coefficient_microvolt_per_K": {"300 K": [710, 512, 315, 135], "600 K": [784, 585, 387, 192], "900 K": [820, 622, 423, 226]}, "seebeck_coefficient_with_scattering_by_density_of_states_microvolt_per_K": {"300 K": [651, 453, 258, 89], "600 K": [737, 539, 342, 150], "900 K": [778, 583, 385, 188]}, "seebeck_coefficient_by_axis_microvolt_per_K": {"best conducting": {"300 K": [716, 518, 321, 136], "600 K": [784, 586, 387, 191], "900 K": [818, 620, 421, 223]}, "second": {"300 K": [685, 487, 291, 116], "600 K": [771, 572, 375, 186], "900 K": [818, 620, 422, 228]}, "third": {"300 K": [744, 546, 350, 164], "600 K": [806, 607, 409, 208], "900 K": [831, 633, 435, 235]}}, "conductivity_over_relaxation_time_1e18_per_ohm_m_s": {"300 K": [0.0094, 0.094, 0.93, 8.2], "600 K": [0.0068, 0.068, 0.67, 6.2], "900 K": [0.0049, 0.049, 0.49, 4.5]}, "conductivity_over_relaxation_time_by_axis_1e18_per_ohm_m_s": {"best conducting": {"300 K": [0.017, 0.17, 1.7, 16], "600 K": [0.013, 0.13, 1.3, 12], "900 K": [0.0092, 0.092, 0.91, 8.5]}, "second": {"300 K": [0.0081, 0.08, 0.78, 6.0], "600 K": [0.005, 0.05, 0.49, 4.3], "900 K": [0.0035, 0.035, 0.34, 3.2]}, "third": {"300 K": [0.0029, 0.029, 0.29, 3.0], "600 K": [0.0027, 0.027, 0.27, 2.5], "900 K": [0.0021, 0.021, 0.21, 1.9]}}, "undoped_seebeck_coefficient_microvolt_per_K": {"900 K": -738}, "undoped_seebeck_coefficient_with_scattering_by_density_of_states_microvolt_per_K": {"900 K": -979}, "undoped_seebeck_coefficient_by_axis_microvolt_per_K": {"best conducting": {"900 K": -518}, "second": {"900 K": -908}, "third": {"900 K": -864}}, "undoped_conductivity_over_relaxation_time_1e18_per_ohm_m_s": {"900 K": 0.00022}, "undoped_conductivity_over_relaxation_time_by_axis_1e18_per_ohm_m_s": {"best conducting": {"900 K": 0.00027}, "second": {"900 K": 0.00026}, "third": {"900 K": 0.00012}}, "undoped_carriers_of_each_sign_per_cm3": {"900 K": 7600000000000000.0}, "fermi_level_below_the_valence_band_top_eV": {"300 K": [-0.15, -0.09, -0.03, 0.05], "600 K": [-0.36, -0.25, -0.13, 0.01], "900 K": [-0.6, -0.42, -0.24, -0.05]}, "conductivity_mass_in_electron_masses": {"300 K": [3.0, 3.0, 3.0, 3.4], "600 K": [4.1, 4.1, 4.2, 4.6], "900 K": [5.7, 5.7, 5.8, 6.2]}, "seebeck_mass_in_electron_masses": {"300 K": [5.3, 5.3, 5.3, 5.3], "600 K": [4.7, 4.7, 4.7, 4.5], "900 K": [4.2, 4.2, 4.2, 4.0]}, "highest_power_factor_over_relaxation_time_1e10_W_per_m_K2_s": {"300 K": 15, "600 K": 23, "900 K": 23}, "doping_at_that_power_factor_per_cm3": {"300 K": 7e+20, "600 K": 1e+21, "900 K": 1e+21}, "seebeck_coefficient_at_that_power_factor_microvolt_per_K": {"300 K": 162, "600 K": 192, "900 K": 226}, "gap_of_these_bands_eV": 1.8}, "ground_state": {"method": "r²SCAN", "program": "dft", "energy_above_hull_meV_per_atom": 73, "magnetic_order": "none"}, "notes_on_the_results": {"notes": ["The bands are r²SCAN's, corrected by a fit to HSE06's own levels at 38 k-points. Near the edges the fit misses a point that is left out of it by about 6 meV, on average.", "The bands have a gap of 1.80 eV, against a gap of 0.81 eV in r²SCAN with spin–orbit coupling.", "Within 0.3 eV of their top, the valence bands have maxima at the zone-boundary point k = (0, 0.5, 0) (one valley, shared by 2 bands) and at the zone-boundary point k = (0, 0.5, 0.5) (one valley, shared by 2 bands, 0.25 eV lower). Here k is in the reciprocal axes of the conventional cell. Valleys with a barrier of under 15 meV between them count as one.", "The undoped values hang on the gap, and the coefficient above all on the assumption that electrons and holes have the same relaxation time. At 900 K they hold only for a perfect crystal, since a real one's defects can outnumber so few carriers. At 900 K the coefficient can be tens of μV/K off, since the sums count no state over 18 kT from the Fermi level. At 300 and 600 K the gap is too wide for the sums to give them.", "The highest power factor is sought among the dopings of 10¹⁷ to 10²¹ per cm³ that give the coefficient the carriers' own sign, and leave the Fermi level within 0.5 eV of the gap. At 600 and 900 K it is still rising at one of those limits.", "The remaining notes are on the crystal's structure and ground state.", "Another structure of this formula, a measured one (COD 1530352) in space group C2/m, lies 41 meV per atom below the crystal."]}, "run_times": {"this_property": ["r²SCAN+SOC single point with band energies, 9 runs (20 atoms, 80 k-points): from 13 s (bands at 7 k-points) to 82 s (bands at 55 k-points) on 16 vCPUs, summing to 5.7 min.", "Gaussian-process model of a hybrid's correction to the bands, 3 runs: 2 to 3 s each on 4 vCPUs (AMD EPYC), summing to 7 s.", "HSE06+SOC single point with band energies, 4 runs (20 atoms, 18 k-points, light settings): from 92 s (bands at 6 k-points) to 1.9 min (bands at 9 k-points) on 32 vCPUs (Intel Xeon), summing to 6.8 min.", "BoltzTraP2, band interpolation and Boltzmann transport (20 atoms, 21 bands, 275 irreducible k-points): 7 s on 4 vCPUs (AMD EPYC).", "BoltzTraP2, band interpolation and search for valleys (20 atoms, 21 bands, 275 irreducible k-points): 3 s on 4 vCPUs (AMD EPYC).", "Together these used 5.2 vCPU-hours."]}}